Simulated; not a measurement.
{"formula": "AlOCl", "space_group": "Pmmn", "property": "relaxed structure and ground state", "method": {"name": "PBE", "program": "VASP 6.6.1", "in_general": "The crystal is relaxed with density functional theory in VASP, a plane-wave PAW code, using PBE, a GGA functional, with spin. DFT starts from a learned potential's guess (PET-MAD or PET-OMat) where that lies near the starting structure, and from the starting structure too where the guess goes far. A few collinear magnetic orders are tried wherever a moment survives, and the relaxation keeps the starting symmetry unless such an order lowers it. All this is at 0 K, for perfectly ordered crystals, without zero-point energy, spin–orbit coupling, a Hubbard U or long-range dispersion forces. VASP gives the energies, forces and stresses, and our own optimiser moves the atoms and the cell, with the stress corrected for the finite cutoff."}, "values": {"volume_Å3_per_atom": 17.24, "density_g_per_cm3": 2.52, "formation_energy_eV_per_atom": -2.354, "band_gap_eV": 5.57, "least_direct_gap_eV": 5.84, "magnetic_order": "none"}, "structure": {"origin_choice": 2, "cell": {"a": 3.17, "b": 3.663, "c": 8.909}, "sites": [["Al", "2a", 0.25, 0.25, 0.0932], ["O", "2b", 0.25, 0.75, 0.0435], ["Cl", "2b", 0.25, 0.75, 0.7173]], "relaxed_in": "PBE", "starting_structure": "a calculated one from the Materials Project", "before_relaxation": {"space_group": "Pmmn", "origin_choice": 2, "cell": {"a": 3.141, "b": 3.619, "c": 7.926}, "sites": [["Al", "2a", 0.25, 0.25, 0.1036], ["O", "2b", 0.25, 0.75, 0.0486], ["Cl", "2b", 0.25, 0.75, 0.6856]]}}, "notes_on_the_results": {"notes": ["Relaxed AlOCl: space group Pmmn, 6 atoms in the primitive cell, 17.24 Å³ per atom, 2.52 g/cm³", "Neighbours: Al has 4 O (2 at 1.88 and 2 at 2.00 Å) and 2 Cl at 2.32 Å [AlO₄Cl₂ octahedron, angles 82 to 105°]. O has 4 Al (2 at 1.88 and 2 at 2.00 Å). Cl has 2 Al at 2.32 Å (86° apart). The shortest Al–Al distance is 2.94 Å.", "The strongest bonds, judged by their lengths, form layers, and the shortest contact between those is Cl–Cl at 4.57 Å.", "Formation energy: −2.354 eV per atom, from fcc Al (space group Fm-3m), O₂ molecules and Cl₂ molecules.", "Magnetism: no moments survive from a start with parallel spins.", "Band gap (PBE): 5.57 eV, indirect, from a point near k = (0.45, 0, 0.5) to Γ. The least direct gap is 5.84 eV, at Γ. Here k is in the reciprocal axes of the conventional cell."]}, "run_times": {"this_calculation": ["VASP, PBE single point (6 atoms, 60 k-points, spin-polarised, light settings): 17 s on 16 vCPUs (AMD EPYC).", "The learned potential PET-OMat, finite-difference Hessian to precondition DFT's relaxation, 3 runs (6 atoms): 8 to 13 s each on 4 vCPUs, summing to 34 s.", "VASP, PBE relaxation, 3 runs (6 atoms): from 24 s (50 k-points, 3 steps) to 61 s (60 k-points, 8 steps) on 16 vCPUs (AMD EPYC), summing to 2.4 min.", "VASP, PBE single point with band energies (6 atoms, 100 k-points, bands at 149 k-points): 29 s on 16 vCPUs (AMD EPYC).", "Together these used 53 vCPU-minutes."]}}